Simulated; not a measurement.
{"material": "amorphous SiO₂/largely crystalline HfO₂ with an oxide layer of 50% Al and 50% B", "family": "dipole layers between amorphous silica and largely crystalline hafnia", "design": {"dopant": "Al", "codopant": "B", "share": 50}, "added_cations_1e14_per_cm2": {"Al": 3.63, "B": 3.63}, "method": "Learned potentials made this structure. NEP89 quenched the two films, and PET-MAD relaxed them, and then, with every mass set to 25 u, melted the middle of the stack at 5000 K, held it at 3200 K for 4.5 ps, cooled it to 1400 K in 9 ps and then to 100 K, and relaxed it. r²SCAN at 500 eV (PAW, Γ point, dipole correction) then relaxed it for up to 12 steps, towards 0.12 eV/Å. Atoms tagged 0 stayed where the potentials put them, and those tagged 2 moved as one body. The undoped stacks' and crystalline oxides' values were calculated beforehand in the DFT code, with the same PAW files. A threshold shift is the vacuum step of a blank, which is the same stack with a layer of HfO₂, less this stack's.", "check_against_measurements": "This method missed its check: for six elements, differences between mean shifts were 0.32 V off, where 0.25 was allowed and predicting no change gives 0.44. That supports a large change's direction, and not its size. The other quantities are unchecked. Measured with Al alone, in other stacks: +40 mV for each 10¹⁴/cm² (Suarez-Segovia et al., IEEE Electron Device Letters), and +0.12 V for 0.56 nm of its oxide (Zheng et al., IEEE Transactions on Electron Devices, 2022). No measured shift was compared for B.", "limits": "There is no silicon channel, gate metal or fixed charge, and the layer was put at the interface by hand. The potentials have no explicit long-range electrostatics. PET-MAD's energies favour large dipoles more than r²SCAN's do, so it probably exaggerates differences between layers. The slab's free faces can set its gap. The melt's height is fixed by an assumed volume for each oxide, which the added thickness mostly repeats.", "note": "This is one small glass. Its step scatters from glass to glass by 0.6 to 1.2 V, depending on the layer, so only the mean of many is a prediction. A state's shares are as the DFT code divides it among the atoms, and another division would give other shares.", "zero_of_the_shifts": "The blank only adds HfO₂ to HfO₂, which should shift nothing, yet its vacuum step lies 0.26 ± 0.05 V from that of the stack with no layer, for an unknown cause. So the zero of these shifts is unsure by about that much, and those from the blank were mostly more negative than the measured ones.", "threshold_shift_of_all_cells_V": {"mean": 0.003, "standard_error": 0.094, "cells": 128, "mean_from_the_stack_with_no_layer": 0.268}, "r2SCAN": {"vacuum_step_hafnia_less_silica_eV": -0.714, "slab_gap_eV": 4.219, "highest_filled_state_shares": {"O": 0.95, "Si": 0.0, "Hf": 0.03, "Al": 0.0, "B": 0.01}, "lowest_empty_state_shares": {"O": 0.39, "Si": 0.0, "Hf": 0.6, "Al": 0.0, "B": 0.0}, "threshold_shift_V": -1.289, "largest_force_left_eV_per_angstrom": 0.1, "dopants": {"Al": {"effective_coordination_number": 4.0, "oxygen_bond_angstrom": 1.78, "share_of_its_oxygens_on_Si": 0.86, "share_of_its_oxygens_on_Hf": 0.14}, "B": {"effective_coordination_number": 3.2, "oxygen_bond_angstrom": 1.403, "share_of_its_oxygens_on_Si": 0.15, "share_of_its_oxygens_on_Hf": 0.85}}, "Si_O_Si_bridges": 41, "oxygens_on_one_Si": 14, "O_O_bonds": 0}, "structure_from_the_learned_potentials": {"cell_angstrom": [10.5, 10.5, 29.0], "elements": "O O Si O Si Si Si O O O O Si O O O O O O O Si O Si O Si O Si Si O O Si O Si O O O O O Si O O Si O Si Si O O Si O O O O Si Si O O O Si O Si O O O O O O O O Si O Si Si O Hf O O Hf O Hf O O Hf O Hf O O O O O Hf Hf O O Hf O O O O Hf O O Hf O O O O O O O Hf Hf O O O O Hf O Hf O Hf Hf O O Hf Hf Hf O O Hf O O Hf O Hf O O O O Hf O Hf O O O O Al O B O Al B O O O O B O Al O O O B O O Al", "tags": "01110001101101101001010101101101101111000100010111111011000110001001110122111111122221211221121121211211112212212122222112221121222221112211212111111111111111111111", "positions_angstrom": [[1.367, 3.552, 9.132], [0.768, 5.103, 11.178], [7.023, 4.686, 9.607], [4.696, 5.169, 13.36], [2.68, 0.043, 7.336], [1.785, 3.06, 7.635], [7.221, 2.867, 6.02], [4.377, 0.03, 12.775], [8.838, 9.352, 11.034], [1.906, 1.447, 7.568], [6.227, 9.11, 11.506], [4.708, 9.05, 12.122], [5.672, 4.278, 8.724], [0.748, 6.997, 13.06], [6.993, 6.486, 13.566], [3.459, 10.0, 8.682], [2.527, 3.858, 13.701], [0.466, 3.497, 6.71], [2.461, 7.602, 8.662], [2.652, 3.164, 15.165], [6.526, 1.433, 5.619], [1.274, 7.59, 14.506], [8.234, 2.994, 7.372], [7.346, 9.903, 10.699], [9.153, 5.465, 6.643], [7.542, 5.697, 12.281], [7.034, 2.181, 15.526], [6.089, 9.77, 6.853], [7.245, 0.994, 11.077], [4.625, 1.326, 13.707], [8.081, 5.749, 8.961], [10.107, 10.143, 10.397], [1.42, 2.512, 11.503], [5.876, 3.805, 6.233], [0.696, 1.301, 13.845], [1.609, 9.17, 14.543], [6.581, 5.477, 10.968], [1.699, 3.888, 10.698], [10.291, 7.312, 7.956], [7.688, 7.738, 7.431], [4.943, 3.433, 7.544], [6.65, 9.055, 18.256], [8.811, 6.591, 7.763], [9.366, 3.856, 6.49], [3.839, 0.305, 6.189], [3.792, 8.607, 10.832], [5.399, 0.698, 6.585], [3.238, 4.264, 11.161], [9.51, 1.082, 9.787], [7.478, 4.188, 13.036], [4.553, 8.005, 13.283], [10.464, 5.705, 12.474], [8.46, 1.984, 10.669], [5.242, 8.067, 8.643], [7.895, 3.367, 10.104], [10.172, 4.531, 13.543], [3.756, 8.474, 9.214], [8.5, 3.417, 5.101], [6.584, 8.789, 8.02], [4.665, 2.64, 12.748], [9.02, 6.14, 11.828], [1.533, 9.385, 7.04], [3.312, 3.668, 7.333], [7.314, 9.8, 9.069], [8.439, 2.227, 14.748], [0.505, 9.265, 9.433], [5.182, 1.82, 7.776], [0.471, 1.514, 12.312], [9.398, 2.235, 12.081], [3.782, 3.997, 12.675], [1.046, 8.33, 8.219], [0.556, 0.075, 11.612], [8.334, 9.546, 22.365], [4.836, 0.482, 23.892], [5.823, 0.927, 19.317], [1.402, 0.13, 18.598], [1.384, 9.233, 20.192], [4.822, 5.088, 17.354], [8.344, 9.201, 20.229], [4.7, 8.602, 16.377], [10.061, 2.69, 19.575], [10.081, 5.414, 22.083], [1.329, 4.295, 22.369], [3.084, 0.158, 22.08], [3.082, 5.405, 22.074], [1.131, 1.474, 20.072], [10.084, 0.163, 22.072], [5.912, 1.294, 14.664], [1.348, 5.248, 18.51], [6.583, 6.881, 23.465], [1.331, 0.48, 23.893], [4.685, 9.516, 20.155], [6.679, 7.974, 16.499], [1.329, 2.922, 23.843], [1.451, 6.712, 19.853], [8.537, 6.569, 16.688], [4.828, 2.924, 23.847], [8.137, 5.271, 18.387], [3.081, 2.88, 21.887], [8.0, 9.382, 16.254], [6.652, 2.694, 19.778], [8.33, 5.734, 23.899], [3.466, 0.878, 19.216], [9.987, 4.36, 18.24], [0.074, 6.91, 17.84], [10.369, 1.7, 17.721], [10.082, 8.137, 21.886], [6.582, 8.135, 21.882], [6.622, 7.815, 19.815], [10.083, 6.884, 23.471], [4.833, 5.732, 23.888], [3.588, 6.889, 17.68], [10.084, 2.887, 21.885], [8.295, 4.028, 20.171], [3.084, 6.879, 23.462], [3.083, 8.131, 21.878], [10.084, 1.63, 23.467], [6.584, 0.162, 22.075], [6.584, 1.628, 23.47], [2.947, 2.848, 19.749], [8.413, 1.522, 19.498], [8.334, 0.48, 23.893], [1.333, 9.545, 22.364], [3.083, 1.628, 23.471], [10.096, 8.107, 19.71], [4.828, 3.462, 20.289], [8.332, 8.176, 23.838], [3.157, 7.836, 19.774], [4.832, 8.173, 23.836], [8.335, 2.922, 23.841], [4.832, 4.29, 22.368], [6.584, 5.41, 22.077], [8.333, 4.297, 22.37], [4.857, 6.94, 20.146], [1.187, 2.969, 15.814], [8.417, 6.73, 19.705], [1.335, 8.174, 23.837], [4.834, 9.544, 22.364], [1.256, 4.096, 20.218], [8.126, 10.49, 17.977], [1.335, 5.733, 23.894], [2.88, 9.026, 18.005], [6.578, 2.883, 21.89], [1.872, 2.84, 18.005], [1.702, 0.348, 14.911], [3.753, 3.91, 16.065], [9.874, 6.954, 16.628], [6.391, 6.533, 18.018], [4.201, 6.704, 14.32], [3.72, 8.211, 17.221], [6.482, 3.745, 15.578], [10.08, 9.626, 18.354], [3.235, 1.543, 14.675], [2.586, 6.738, 14.918], [4.667, 0.269, 19.525], [7.255, 1.51, 16.976], [6.289, 5.011, 14.363], [6.46, 4.058, 18.251], [0.004, 7.271, 15.492], [5.433, 6.184, 15.573], [1.081, 2.15, 17.008], [3.323, 4.677, 18.662], [1.675, 0.752, 16.628], [8.943, 3.316, 13.551]]}, "structure_after_r2SCAN": {"cell_angstrom": [10.5, 10.5, 29.0], "elements": "O O Si O Si Si Si O O O O Si O O O O O O O Si O Si O Si O Si Si O O Si O Si O O O O O Si O O Si O Si Si O O Si O O O O Si Si O O O Si O Si O O O O O O O O Si O Si Si O Hf O O Hf O Hf O O Hf O Hf O O O O O Hf Hf O O Hf O O O O Hf O O Hf O O O O O O O Hf Hf O O O O Hf O Hf O Hf Hf O O Hf Hf Hf O O Hf O O Hf O Hf O O O O Hf O Hf O O O O Al O B O Al B O O O O B O Al O O O B O O Al", "tags": "01110001101101101001010101101101101111000100010111111011000110001001110122111111122221211221121121211211112212212122222112221121222221112211212111111111111111111111", "positions_angstrom": [[1.367, 3.552, 9.132], [0.646, 5.055, 11.128], [7.012, 4.696, 9.607], [4.589, 5.136, 13.322], [2.68, 0.043, 7.336], [1.785, 3.06, 7.635], [7.221, 2.867, 6.02], [4.287, -0.012, 12.698], [8.817, 9.353, 11.033], [1.906, 1.447, 7.568], [6.203, 9.096, 11.505], [4.68, 9.007, 12.11], [5.672, 4.278, 8.724], [0.668, 6.95, 12.97], [6.898, 6.442, 13.573], [3.459, 10.0, 8.682], [2.413, 3.804, 13.657], [0.466, 3.497, 6.71], [2.461, 7.602, 8.662], [2.515, 3.063, 15.1], [6.526, 1.433, 5.619], [1.144, 7.525, 14.432], [8.234, 2.994, 7.372], [7.323, 9.896, 10.703], [9.153, 5.465, 6.643], [7.46, 5.681, 12.28], [6.929, 2.092, 15.446], [6.089, 9.77, 6.853], [7.212, 0.992, 11.049], [4.51, 1.278, 13.637], [8.081, 5.749, 8.961], [10.082, 10.136, 10.378], [1.378, 2.493, 11.488], [5.876, 3.805, 6.233], [0.578, 1.257, 13.811], [1.482, 9.098, 14.436], [6.522, 5.48, 10.948], [1.636, 3.876, 10.696], [10.291, 7.312, 7.956], [7.688, 7.738, 7.431], [4.943, 3.433, 7.544], [6.525, 8.868, 18.116], [8.811, 6.591, 7.763], [9.366, 3.856, 6.49], [3.839, 0.305, 6.189], [3.772, 8.561, 10.824], [5.399, 0.698, 6.585], [3.158, 4.284, 11.145], [9.48, 1.069, 9.755], [7.392, 4.157, 12.998], [4.521, 7.968, 13.278], [10.364, 5.662, 12.429], [8.428, 1.975, 10.629], [5.242, 8.067, 8.643], [7.878, 3.37, 10.083], [10.075, 4.495, 13.503], [3.756, 8.474, 9.214], [8.5, 3.417, 5.101], [6.584, 8.789, 8.02], [4.549, 2.6, 12.692], [8.926, 6.134, 11.811], [1.533, 9.385, 7.04], [3.312, 3.668, 7.333], [7.314, 9.8, 9.069], [8.33, 2.136, 14.658], [0.505, 9.265, 9.433], [5.182, 1.82, 7.776], [0.41, 1.504, 12.279], [9.351, 2.225, 12.036], [3.68, 3.967, 12.653], [1.046, 8.33, 8.219], [0.54, 0.074, 11.577], [8.135, 9.269, 22.234], [4.637, 0.205, 23.761], [5.641, 0.697, 19.171], [1.217, -0.092, 18.466], [1.197, 9.0, 20.058], [4.655, 4.961, 17.323], [8.168, 8.96, 20.11], [4.533, 8.454, 16.257], [9.87, 2.465, 19.465], [9.882, 5.137, 21.952], [1.13, 4.018, 22.238], [2.885, -0.119, 21.949], [2.883, 5.128, 21.943], [0.95, 1.241, 19.936], [9.885, -0.114, 21.941], [5.796, 1.229, 14.581], [1.156, 4.999, 18.402], [6.385, 6.604, 23.334], [1.133, 0.203, 23.762], [4.5, 9.284, 20.003], [6.538, 7.819, 16.368], [1.13, 2.645, 23.712], [1.267, 6.48, 19.729], [8.382, 6.405, 16.544], [4.63, 2.647, 23.716], [7.964, 5.061, 18.258], [2.882, 2.603, 21.756], [7.84, 9.241, 16.092], [6.466, 2.463, 19.645], [8.132, 5.457, 23.768], [3.285, 0.66, 19.083], [9.794, 4.142, 18.12], [-0.089, 6.688, 17.708], [10.207, 1.507, 17.595], [9.883, 7.86, 21.755], [6.384, 7.858, 21.751], [6.444, 7.609, 19.672], [9.884, 6.607, 23.34], [4.634, 5.455, 23.757], [3.442, 6.736, 17.57], [9.885, 2.61, 21.754], [8.106, 3.796, 20.039], [2.885, 6.602, 23.33], [2.884, 7.854, 21.747], [9.885, 1.353, 23.336], [6.386, -0.114, 21.944], [6.385, 1.351, 23.339], [2.772, 2.616, 19.639], [8.235, 1.295, 19.38], [8.135, 0.204, 23.762], [1.134, 9.268, 22.233], [2.884, 1.352, 23.34], [9.918, 7.874, 19.582], [4.643, 3.212, 20.163], [8.133, 7.899, 23.707], [2.969, 7.604, 19.635], [4.633, 7.896, 23.705], [8.136, 2.645, 23.709], [4.633, 4.014, 22.237], [6.385, 5.133, 21.946], [8.134, 4.02, 22.239], [4.68, 6.712, 19.987], [1.044, 2.864, 15.736], [8.248, 6.506, 19.574], [1.136, 7.897, 23.706], [4.635, 9.268, 22.233], [1.058, 3.855, 20.105], [7.98, 10.304, 17.831], [1.136, 5.456, 23.763], [2.676, 8.842, 17.858], [6.379, 2.606, 21.758], [1.692, 2.69, 17.906], [1.594, 0.262, 14.815], [3.636, 3.776, 15.993], [9.717, 6.793, 16.502], [6.25, 6.361, 17.898], [4.089, 6.672, 14.299], [3.552, 8.056, 17.096], [6.399, 3.66, 15.505], [9.901, 9.401, 18.217], [3.112, 1.462, 14.588], [2.458, 6.681, 14.847], [4.484, 0.042, 19.379], [7.123, 1.392, 16.883], [6.174, 4.941, 14.325], [6.264, 3.882, 18.171], [-0.144, 7.196, 15.388], [5.29, 6.065, 15.521], [0.922, 1.99, 16.911], [3.144, 4.5, 18.58], [1.548, 0.627, 16.526], [8.853, 3.276, 13.518]]}, "run_times": ["melt and quench of 2 cells with the learned potential PET-MAD, 64 runs (164 atoms): 2,103 to 6,297 s each on 4 vCPUs (AMD EPYC, Intel Xeon).", "r²SCAN relaxation, 128 runs (164 atoms): 118 to 925 s each on 16 vCPUs (AMD EPYC, Intel Xeon).", "HSE06 single point, 4 runs (164 atoms): 369 to 558 s each on 16 vCPUs (AMD EPYC)."]}